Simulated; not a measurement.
{"material": "amorphous SiO₂/largely crystalline HfO₂ with an oxide layer of 75% Sr and 25% Ca", "family": "dipole layers between amorphous silica and largely crystalline hafnia", "design": {"dopant": "Sr", "codopant": "Ca", "share": 25}, "added_cations_1e14_per_cm2": {"Ca": 1.81, "Sr": 5.44}, "method": "Learned potentials made this structure. NEP89 quenched the two films, and PET-MAD relaxed them, and then, with every mass set to 25 u, melted the middle of the stack at 5000 K, held it at 3200 K for 4.5 ps, cooled it to 1400 K in 9 ps and then to 100 K, and relaxed it. r²SCAN at 500 eV (PAW, Γ point, dipole correction) then relaxed it for up to 12 steps, towards 0.12 eV/Å. Atoms tagged 0 stayed where the potentials put them, and those tagged 2 moved as one body. The undoped stacks' and crystalline oxides' values were calculated beforehand in the DFT code, with the same PAW files. A threshold shift is the vacuum step of a blank, which is the same stack with a layer of HfO₂, less this stack's.", "check_against_measurements": "This method missed its check: for six elements, differences between mean shifts were 0.32 V off, where 0.25 was allowed and predicting no change gives 0.44. That supports a large change's direction, and not its size. The other quantities are unchecked. No measured shift was compared for Ca. Measured with Sr alone, in other stacks: the most negative of five caps of unknown dose (Kirsch et al., Applied Physics Letters, 2008), whose shifts were 0.25 to 0.6 V in size (Sivasubramani et al., VLSI Symposium 2007).", "limits": "There is no silicon channel, gate metal or fixed charge, and the layer was put at the interface by hand. The potentials have no explicit long-range electrostatics. PET-MAD's energies favour large dipoles more than r²SCAN's do, so it probably exaggerates differences between layers. The slab's free faces can set its gap. The melt's height is fixed by an assumed volume for each oxide, which the added thickness mostly repeats.", "note": "This is one small glass. Its step scatters from glass to glass by 0.6 to 1.2 V, depending on the layer, so only the mean of many is a prediction. A state's shares are as the DFT code divides it among the atoms, and another division would give other shares.", "zero_of_the_shifts": "The blank only adds HfO₂ to HfO₂, which should shift nothing, yet its vacuum step lies 0.26 ± 0.05 V from that of the stack with no layer, for an unknown cause. So the zero of these shifts is unsure by about that much, and those from the blank were mostly more negative than the measured ones.", "threshold_shift_of_all_cells_V": {"mean": -1.085, "standard_error": 0.088, "cells": 127, "mean_from_the_stack_with_no_layer": -0.816}, "r2SCAN": {"vacuum_step_hafnia_less_silica_eV": -2.944, "slab_gap_eV": 2.126, "highest_filled_state_shares": {"O": 0.94, "Si": 0.04, "Hf": 0.0, "Sr": 0.02, "Ca": 0.0}, "lowest_empty_state_shares": {"O": 0.41, "Si": 0.0, "Hf": 0.58, "Sr": 0.0, "Ca": 0.0}, "threshold_shift_V": 1.351, "largest_force_left_eV_per_angstrom": 0.092, "dopants": {"Ca": {"effective_coordination_number": 5.13, "oxygen_bond_angstrom": 2.363, "share_of_its_oxygens_on_Si": 0.27, "share_of_its_oxygens_on_Hf": 0.82}, "Sr": {"effective_coordination_number": 4.78, "oxygen_bond_angstrom": 2.523, "share_of_its_oxygens_on_Si": 0.67, "share_of_its_oxygens_on_Hf": 0.42}}, "Si_O_Si_bridges": 42, "oxygens_on_one_Si": 12, "O_O_bonds": 0}, "structure_from_the_learned_potentials": {"cell_angstrom": [10.5, 10.5, 29.0], "elements": "O O O Si O O Si O O Si Si Si O O Si Si O Si O Si O Si Si Si O O Si O Si O O O Si Si O O Si O O Si O O Si O O O O O O O O O O Si O Si Si O O Si O O O O O O O O Si O O O O O O O Hf Hf Hf Hf Hf Hf O Hf O Hf O O O O Hf O Hf O O O Hf O O Hf O O O O O O Hf Hf O O O O Hf Hf O O O O O O O O O O Hf O O O O O Hf Hf Hf Hf O Hf O Hf O O O O O Hf Sr Ca Sr O O Sr O Sr Sr O O O O O Sr Ca", "tags": "1001000010000011101111011111001000101000010000101111001100011000011101012112222121111112122211222211221111112121212121112122212122112222121212211111111111111111", "positions_angstrom": [[8.728, 4.692, 15.11], [1.394, 6.51, 7.463], [8.62, 4.161, 5.205], [0.758, 6.398, 11.081], [8.257, 10.079, 8.745], [5.277, 7.773, 5.677], [3.845, 8.242, 6.245], [9.301, 0.424, 6.643], [4.858, 8.485, 10.073], [4.896, 7.31, 8.956], [1.675, 0.043, 8.831], [8.517, 4.153, 8.333], [9.757, 8.275, 7.377], [2.667, 0.768, 7.794], [8.164, 9.776, 10.418], [7.149, 2.116, 10.89], [5.947, 2.489, 11.961], [6.628, 7.547, 6.531], [4.514, 5.889, 9.603], [1.037, 7.704, 13.952], [4.133, 2.349, 10.046], [9.226, 1.725, 14.751], [4.367, 3.67, 6.248], [5.605, 8.412, 11.512], [5.471, 9.356, 12.766], [10.434, 4.969, 11.283], [8.89, 4.452, 11.191], [0.499, 7.282, 12.419], [2.022, 5.938, 6.08], [6.277, 7.185, 8.098], [7.216, 8.455, 11.003], [3.202, 4.806, 6.114], [3.911, 0.792, 6.783], [8.727, 9.536, 7.294], [6.592, 2.597, 9.448], [3.847, 7.892, 7.849], [7.789, 4.184, 13.927], [3.892, 2.138, 5.825], [4.679, 3.568, 7.837], [0.535, 7.675, 8.183], [0.061, 2.708, 6.374], [7.238, 0.529, 10.93], [7.195, 4.681, 5.876], [7.486, 8.92, 6.463], [1.434, 8.998, 8.427], [0.747, 5.16, 5.363], [0.336, 1.854, 14.528], [3.81, 9.864, 6.002], [0.227, 7.058, 9.695], [9.466, 9.723, 11.32], [1.709, 9.178, 13.945], [3.464, 1.957, 12.67], [7.202, 4.192, 7.413], [10.064, 4.243, 6.025], [8.584, 2.839, 11.191], [3.954, 5.83, 11.113], [5.148, 2.332, 8.766], [7.341, 6.294, 5.814], [0.371, 0.977, 8.63], [4.316, 2.756, 11.608], [2.163, 0.088, 10.321], [2.702, 7.331, 5.491], [9.688, 4.899, 7.476], [8.979, 2.593, 8.45], [5.714, 4.137, 5.398], [2.374, 6.157, 11.086], [4.144, 4.396, 11.819], [8.322, 4.922, 9.746], [9.943, 1.676, 7.498], [4.921, 6.877, 11.992], [5.21, 1.019, 7.779], [10.164, 7.704, 14.831], [9.966, 0.878, 23.795], [3.4, 7.077, 19.596], [9.985, 4.686, 20.167], [1.217, 3.271, 21.779], [2.969, 4.688, 22.26], [1.217, 2.026, 23.367], [8.222, 7.27, 23.37], [1.435, 1.901, 16.271], [6.469, 4.689, 22.259], [8.271, 2.192, 19.777], [6.443, 7.62, 15.13], [8.043, 5.629, 19.328], [0.763, 0.477, 17.369], [7.976, 0.292, 16.714], [3.179, 1.069, 16.016], [8.228, 8.52, 21.787], [8.241, 3.684, 18.582], [1.218, 5.799, 21.98], [9.97, 9.934, 22.273], [1.22, 8.52, 21.787], [1.112, 3.517, 19.444], [10.36, 1.915, 19.717], [9.973, 8.567, 23.749], [2.968, 8.568, 23.743], [8.218, 2.023, 23.365], [2.966, 3.321, 23.735], [1.294, 5.976, 18.429], [1.234, 0.261, 19.309], [9.967, 3.319, 23.74], [4.717, 0.55, 21.976], [9.4, 7.227, 19.392], [6.639, 7.388, 19.373], [6.37, 4.693, 20.178], [2.084, 6.7, 14.732], [4.725, 8.604, 19.688], [4.899, 3.407, 19.722], [4.72, 5.803, 21.972], [4.349, 6.633, 16.871], [6.466, 3.32, 23.731], [2.962, 4.424, 20.048], [2.966, 9.937, 22.269], [6.289, 7.513, 17.014], [2.973, 6.126, 23.788], [8.306, 0.489, 18.724], [8.22, 0.546, 21.981], [1.313, 3.583, 17.386], [10.094, 9.652, 20.182], [2.503, 1.882, 19.199], [2.968, 0.88, 23.791], [4.906, 9.134, 17.759], [1.216, 0.548, 21.982], [4.715, 3.276, 21.776], [6.468, 9.937, 22.268], [7.848, 8.864, 17.427], [6.47, 6.126, 23.787], [6.157, 1.968, 19.429], [8.224, 3.271, 21.779], [8.221, 5.799, 21.976], [0.906, 7.51, 19.729], [8.149, 8.986, 19.491], [4.716, 2.026, 23.361], [4.721, 7.272, 23.366], [9.969, 6.124, 23.792], [9.97, 4.686, 22.264], [6.411, 9.78, 20.215], [1.22, 7.271, 23.371], [4.563, 4.049, 17.9], [6.471, 8.568, 23.74], [3.093, 9.877, 20.121], [4.719, 8.525, 21.784], [6.466, 0.88, 23.789], [3.282, 5.659, 18.228], [4.618, 6.059, 14.354], [4.604, 0.925, 17.786], [8.334, 8.454, 13.444], [8.678, 0.159, 14.748], [1.397, 8.79, 18.441], [2.578, 8.968, 16.213], [8.061, 4.986, 12.5], [5.226, 0.949, 13.963], [1.151, 0.381, 12.272], [8.972, 2.074, 16.338], [6.263, 4.215, 14.463], [6.293, 1.129, 16.355], [8.241, 2.565, 13.777], [7.529, 5.907, 17.434], [10.352, 5.824, 16.253], [7.089, 3.73, 16.61]]}, "structure_after_r2SCAN": {"cell_angstrom": [10.5, 10.5, 29.0], "elements": "O O O Si O O Si O O Si Si Si O O Si Si O Si O Si O Si Si Si O O Si O Si O O O Si Si O O Si O O Si O O Si O O O O O O O O O O Si O Si Si O O Si O O O O O O O O Si O O O O O O O Hf Hf Hf Hf Hf Hf O Hf O Hf O O O O Hf O Hf O O O Hf O O Hf O O O O O O Hf Hf O O O O Hf Hf O O O O O O O O O O Hf O O O O O Hf Hf Hf Hf O Hf O Hf O O O O O Hf Sr Ca Sr O O Sr O Sr Sr O O O O O Sr Ca", "tags": "1001000010000011101111011111001000101000010000101111001100011000011101012112222121111112122211222211221111112121212121112122212122112222121212211111111111111111", "positions_angstrom": [[8.851, 4.406, 15.058], [1.394, 6.51, 7.463], [8.62, 4.161, 5.205], [0.772, 6.321, 11.03], [8.257, 10.079, 8.745], [5.277, 7.773, 5.677], [3.845, 8.242, 6.245], [9.301, 0.424, 6.643], [4.828, 8.472, 10.084], [4.896, 7.31, 8.956], [1.675, 0.043, 8.831], [8.517, 4.153, 8.333], [9.757, 8.275, 7.377], [2.667, 0.768, 7.794], [8.162, 9.724, 10.395], [7.178, 2.062, 10.853], [5.998, 2.476, 11.929], [6.628, 7.547, 6.531], [4.534, 5.871, 9.58], [1.067, 7.544, 13.913], [4.146, 2.357, 10.055], [9.33, 1.499, 14.624], [4.367, 3.67, 6.248], [5.607, 8.366, 11.501], [5.494, 9.295, 12.764], [10.472, 4.884, 11.226], [8.929, 4.372, 11.156], [0.491, 7.186, 12.378], [2.022, 5.938, 6.08], [6.277, 7.185, 8.098], [7.202, 8.403, 10.957], [3.202, 4.806, 6.114], [3.911, 0.792, 6.783], [8.727, 9.536, 7.294], [6.608, 2.549, 9.426], [3.847, 7.892, 7.849], [7.885, 3.967, 13.874], [3.892, 2.138, 5.825], [4.679, 3.568, 7.837], [0.535, 7.675, 8.183], [0.061, 2.708, 6.374], [7.264, 0.477, 10.952], [7.195, 4.681, 5.876], [7.486, 8.92, 6.463], [1.434, 8.998, 8.427], [0.747, 5.16, 5.363], [0.44, 1.635, 14.397], [3.81, 9.864, 6.002], [0.228, 7.03, 9.682], [9.473, 9.601, 11.281], [1.748, 9.007, 13.916], [3.54, 1.96, 12.711], [7.202, 4.192, 7.413], [10.064, 4.243, 6.025], [8.626, 2.769, 11.133], [3.966, 5.798, 11.08], [5.148, 2.332, 8.766], [7.341, 6.294, 5.814], [0.371, 0.977, 8.63], [4.362, 2.741, 11.614], [2.206, 0.085, 10.306], [2.702, 7.331, 5.491], [9.688, 4.899, 7.476], [8.979, 2.593, 8.45], [5.714, 4.137, 5.398], [2.385, 6.094, 11.05], [4.195, 4.386, 11.832], [8.31, 4.904, 9.756], [9.943, 1.676, 7.498], [4.929, 6.838, 11.971], [5.21, 1.019, 7.779], [10.201, 7.512, 14.793], [10.131, 0.588, 23.625], [3.576, 6.77, 19.411], [10.177, 4.427, 20.012], [1.382, 2.981, 21.609], [3.134, 4.398, 22.09], [1.381, 1.736, 23.197], [8.387, 6.98, 23.2], [1.598, 1.636, 16.097], [6.634, 4.399, 22.09], [8.43, 1.884, 19.627], [6.541, 7.33, 14.959], [8.192, 5.356, 19.164], [0.91, 0.26, 17.237], [8.115, -0.004, 16.544], [3.341, 0.813, 15.895], [8.393, 8.23, 21.618], [8.42, 3.395, 18.466], [1.383, 5.509, 21.81], [10.134, 9.644, 22.103], [1.385, 8.23, 21.617], [1.27, 3.219, 19.292], [10.511, 1.627, 19.596], [10.137, 8.277, 23.58], [3.133, 8.279, 23.573], [8.383, 1.733, 23.195], [3.131, 3.031, 23.565], [1.436, 5.732, 18.247], [1.387, -0.014, 19.151], [10.132, 3.029, 23.57], [4.882, 0.26, 21.806], [9.546, 6.953, 19.19], [6.786, 7.106, 19.244], [6.52, 4.413, 20.016], [2.117, 6.504, 14.646], [4.9, 8.29, 19.522], [5.05, 3.134, 19.556], [4.885, 5.513, 21.802], [4.461, 6.357, 16.696], [6.63, 3.03, 23.561], [3.114, 4.146, 19.889], [3.131, 9.647, 22.099], [6.417, 7.214, 16.829], [3.138, 5.836, 23.618], [8.484, 0.198, 18.553], [8.385, 0.257, 21.811], [1.523, 3.308, 17.242], [10.256, 9.354, 20.017], [2.662, 1.595, 19.094], [3.132, 0.59, 23.621], [5.055, 8.835, 17.599], [1.38, 0.258, 21.812], [4.88, 2.986, 21.607], [6.632, 9.648, 22.099], [7.958, 8.574, 17.266], [6.634, 5.836, 23.618], [6.31, 1.7, 19.265], [8.388, 2.981, 21.609], [8.385, 5.51, 21.806], [1.05, 7.245, 19.545], [8.302, 8.705, 19.311], [4.881, 1.736, 23.191], [4.886, 6.983, 23.197], [10.133, 5.834, 23.623], [10.134, 4.396, 22.095], [6.571, 9.509, 20.047], [1.384, 6.981, 23.201], [4.724, 3.771, 17.736], [6.636, 8.278, 23.57], [3.262, 9.575, 19.96], [4.884, 8.235, 21.614], [6.63, 0.59, 23.619], [3.406, 5.362, 18.042], [4.698, 5.747, 14.211], [4.752, 0.626, 17.672], [8.436, 8.209, 13.28], [8.795, -0.07, 14.583], [1.558, 8.525, 18.267], [2.818, 8.664, 16.061], [8.129, 4.865, 12.502], [5.334, 0.889, 13.894], [1.115, 0.183, 12.215], [9.093, 1.794, 16.223], [6.364, 3.96, 14.426], [6.439, 0.862, 16.257], [8.326, 2.35, 13.677], [7.626, 5.608, 17.298], [10.507, 5.587, 16.104], [7.216, 3.406, 16.524]]}, "run_times": ["melt and quench of 2 cells with the learned potential PET-MAD, 64 runs (160 atoms): 2,532 to 5,174 s each on 4 vCPUs (AMD EPYC, Intel Xeon).", "r²SCAN relaxation, 127 runs (160 atoms): 103 to 1,049 s each on 16 vCPUs (AMD EPYC, Intel Xeon).", "HSE06 single point, 4 runs (160 atoms): 415 to 643 s each on 16 vCPUs (AMD EPYC)."]}